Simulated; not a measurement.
{"property": "energy of a planar fault", "host": "NiAl", "host_structure": "B2", "fault": "antiphase boundary on (1 1 2), with a shift of 1/2[1 1 -1]", "series": ["The antiphase boundary on (1 1 2), with a shift of 1/2[1 1 -1] in B2 crystals", "Planar faults in B2 NiAl"], "definition": "The energy is the excess over the perfect crystal, for each unit of the fault's area.", "method": "r²SCAN, with plane waves and PAW, in a periodic cell of 42 atoms with no vacuum, and one fault in its 25 Å. The learned potential PET-MAD relaxed 4 shaken starts, and 4 in cells doubled in the plane. r²SCAN relaxed the ideal structure, the potential's lowest and a shake of the best, with the atoms and the cell's third vector free. No atom was added or removed. The plane waves faded out smoothly about a cutoff of 480 eV, with Gaussian smearing of 0.2 eV, and energies are taken to zero width. It was relaxed on 10×8×2 (generalised) k-points, and its energy is on 20×16×4 (generalised). The DFT code's search for lower electronic states ran on each final structure, on the coarser mesh, and included magnetic ones. PBEsol, RPBE and LDA repeated it as single points on r²SCAN's structures, at 360, 360 and 360 eV. The structures were scaled by 0.999 for PBEsol, 1.018 for RPBE and 0.989 for LDA, which brings the pure host to that functional's own volume. There is no spin–orbit coupling, and no vibration or temperature. Neighbours are listed out to 3.03 Å, or to 1.22 times the nearest one's distance if that is more.", "known_errors": "This method missed its check against measurements. On 15 faults in eight ordered metals the median error was 41% (57 mJ/m²), 13 were too high, seven of them twofold or more, and only 52 of 75 pairs were in the right order. Cells half as long again moved 14 faults' energies by 1.2 mJ/m² (0.5%) on average, and at most by 9 (2.5%). A search with about three times the starts changed none of 19 boundaries drawn at random. A metal's expansion is an estimate, corrected by the finer mesh's stress and a guessed stiffness, and can differ by 0.05 Å from its relaxed structure's.", "fault_energy_mJ_per_m2": {"r2SCAN": 826, "PBEsol": 799, "RPBE": 710, "LDA": 846}, "agreement": "The methods agree on the sign. They span 136, or 17% of their mean size.", "at_the_fault_r2SCAN": {"energy_for_each_cell_of_the_plane_meV": 1036.1, "area_of_that_cell_ang2": 20.09, "on_the_coarser_mesh_mJ_per_m2": 827, "expansion_along_the_normal_ang": 0.14, "nearest_inequivalent_atoms": [{"element": "Al", "height_ang": -2.92, "neighbours_ang": "1 Ni at 2.468, 4 Ni at 2.478, 2 Ni at 2.495, 1 Ni at 2.602, 1 Al at 2.740, 2 Al at 2.797, 1 Al at 2.849, 2 Al at 2.888", "bader_charge_e": 1.93}, {"element": "Ni", "height_ang": -2.9, "neighbours_ang": "1 Al at 2.462, 1 Al at 2.468, 2 Al at 2.483, 3 Al at 2.491, 1 Al at 2.513, 2 Ni at 2.800, 1 Ni at 2.805, 1 Ni at 2.880, 2 Ni at 2.900", "bader_charge_e": -1.84}, {"element": "Ni", "height_ang": -1.81, "neighbours_ang": "3 Al at 2.423, 1 Al at 2.448, 2 Al at 2.476, 1 Al at 2.513, 1 Ni at 2.552, 2 Ni at 2.800, 1 Ni at 2.851", "bader_charge_e": -1.92}, {"element": "Al", "height_ang": -1.78, "neighbours_ang": "1 Ni at 2.448, 3 Ni at 2.457, 2 Ni at 2.483, 1 Ni at 2.513, 1 Al at 2.655, 2 Al at 2.797, 1 Al at 2.883, 1 Ni at 2.982, 2 Al at 3.000", "bader_charge_e": 1.8}, {"element": "Al", "height_ang": -0.64, "neighbours_ang": "2 Ni at 2.422, 1 Ni at 2.462, 1 Ni at 2.471, 1 Ni at 2.496, 1 Al at 2.655, 2 Al at 2.712, 2 Ni at 2.738, 1 Al at 2.740, 2 Al at 3.000", "bader_charge_e": 1.58}, {"element": "Ni", "height_ang": -0.52, "neighbours_ang": "2 Al at 2.458, 1 Al at 2.471, 1 Al at 2.496, 1 Ni at 2.552, 1 Al at 2.602, 2 Ni at 2.605, 2 Al at 2.738, 1 Ni at 2.805, 1 Al at 2.982", "bader_charge_e": -1.52}, {"element": "Ni", "height_ang": 0.64, "neighbours_ang": "2 Al at 2.458, 1 Al at 2.471, 1 Al at 2.496, 1 Ni at 2.552, 1 Al at 2.602, 2 Ni at 2.605, 2 Al at 2.738, 1 Ni at 2.805, 1 Al at 2.982", "bader_charge_e": -1.52}, {"element": "Al", "height_ang": 0.76, "neighbours_ang": "2 Ni at 2.422, 1 Ni at 2.462, 1 Ni at 2.471, 1 Ni at 2.496, 1 Al at 2.655, 2 Al at 2.712, 2 Ni at 2.738, 1 Al at 2.740, 2 Al at 3.000", "bader_charge_e": 1.58}, {"element": "Al", "height_ang": 1.91, "neighbours_ang": "1 Ni at 2.448, 3 Ni at 2.457, 2 Ni at 2.483, 1 Ni at 2.513, 1 Al at 2.655, 2 Al at 2.797, 1 Al at 2.883, 1 Ni at 2.982, 2 Al at 3.000", "bader_charge_e": 1.8}, {"element": "Ni", "height_ang": 1.94, "neighbours_ang": "3 Al at 2.423, 1 Al at 2.448, 2 Al at 2.476, 1 Al at 2.513, 1 Ni at 2.552, 2 Ni at 2.800, 1 Ni at 2.851", "bader_charge_e": -1.92}]}, "starts_on_the_coarser_mesh_r2SCAN": [{"start": "the ideal structure", "atoms": 42, "energy_mJ_per_m2": 827, "sideways_move_from_the_ideal_ang": 0.02, "ended": "as the one given"}, {"start": "the potential's lowest", "atoms": 42, "energy_mJ_per_m2": 827, "sideways_move_from_the_ideal_ang": 0.0}, {"start": "a shake of the best", "atoms": 42, "energy_mJ_per_m2": 827, "sideways_move_from_the_ideal_ang": 0.0}], "perfect_crystal_r2SCAN": {"space_group": "Pm-3m (221)", "unstrained_cell_to_which_the_indices_refer": {"a_ang": 2.864, "b_ang": 2.864, "c_ang": 2.864, "alpha": 90.0, "beta": 90.0, "gamma": 90.0}, "bulk_modulus_at_fixed_shape_and_sites_GPa": 176, "atoms": [{"element": "Ni", "neighbours_ang": "8 Al at 2.480, 6 Ni at 2.864", "bader_charge_e": -1.94}, {"element": "Al", "neighbours_ang": "8 Ni at 2.480, 6 Al at 2.864", "bader_charge_e": 1.94}]}, "structure_r2SCAN": {"space_group": "C2/m (12)", "cell_ang": [[4.05, 0.0, 0.0], [0.0, 4.96, 0.0], [-2.025, -2.5, 24.695]], "atoms_ang": ["Ni 2.025 3.318 0.513", "Al 2.025 0.837 0.509", "Ni 0.000 1.662 1.679", "Al 0.000 4.144 1.679", "Ni 2.025 0.010 2.851", "Al 2.025 2.490 2.848", "Ni 0.000 3.313 4.014", "Al 0.000 0.837 4.019", "Ni 2.025 1.670 5.189", "Al 2.025 4.151 5.185", "Ni 0.000 0.022 6.359", "Al 0.000 2.495 6.363", "Ni 2.025 3.333 7.511", "Al 2.025 0.850 7.525", "Ni 0.000 1.654 8.731", "Al 0.000 -0.839 8.702", "Ni 2.025 0.052 9.814", "Al 2.025 2.565 9.843", "Ni 0.000 3.139 11.111", "Al 0.000 0.671 10.989", "Ni 2.025 -0.658 12.265", "Al 2.025 1.810 12.388", "Ni 0.000 2.429 13.562", "Al 0.000 -0.084 13.534", "Ni 2.025 0.827 14.646", "Al 2.025 3.320 14.674", "Ni 0.000 -0.852 15.866", "Al 0.000 1.631 15.852", "Ni 2.025 2.460 17.018", "Al 2.025 -0.014 17.014", "Ni 0.000 0.811 18.188", "Al 0.000 -1.669 18.192", "Ni 2.025 -0.832 19.363", "Al 2.025 1.644 19.358", "Ni 0.000 2.472 20.526", "Al 0.000 -0.008 20.529", "Ni 2.025 0.819 21.697", "Al 2.025 -1.663 21.698", "Ni 0.000 -0.837 22.864", "Al 0.000 1.644 22.868", "Ni 2.025 2.471 24.036", "Al 2.025 -0.009 24.036"]}, "run_times": ["r²SCAN relaxation of the perfect crystal, in the DFT code (2 atoms): 16 s on 8 vCPUs (AMD EPYC).", "a search of a boundary's structures on the learned potential PET-MAD (42 atoms): 54 s on 16 vCPUs (AMD EPYC).", "r²SCAN relaxation of a fault, with single points of it and of the perfect crystal, in the DFT code (42 atoms): 952 s on 16 vCPUs (AMD EPYC).", "PBEsol search for the perfect crystal's volume, in the DFT code (2 atoms): 5 s on 8 vCPUs (AMD EPYC).", "PBEsol single points on r²SCAN's structures, in the DFT code (42 atoms): 217 s on 16 vCPUs (AMD EPYC).", "RPBE search for the perfect crystal's volume, in the DFT code (2 atoms): 7 s on 8 vCPUs (AMD EPYC).", "RPBE single points on r²SCAN's structures, in the DFT code (42 atoms): 375 s on 16 vCPUs (AMD EPYC).", "LDA search for the perfect crystal's volume, in the DFT code (2 atoms): 6 s on 8 vCPUs (AMD EPYC).", "LDA single points on r²SCAN's structures, in the DFT code (42 atoms): 210 s on 16 vCPUs (AMD EPYC)."]}